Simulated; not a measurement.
{"formula": "Ba3Zr2VO9", "space_group": "C2/m", "property": "electric field gradients and quadrupole couplings", "method": {"name": "r²SCAN+U (U = 1 eV on V)", "program": "dft", "known_error": "In our tests on 74 crystals, none a known magnet or with a U, 83 quadrupole couplings lay typically 10% from the measured ones, but small ones can be far off, and in four salts with nearly degenerate d orbitals Fe's Mössbauer splittings were mostly 1.6 to 3 times too large."}, "notes": ["The gradients are for atoms at rest. Vzz is the tensor's principal value of largest size. A coupling is the size of eQVzz/h, for the isotope's tabulated quadrupole moment Q (Stone, IAEA, INDC(NDS)-0833, 2021). A site's number counts its element's sites in the structure's order.", "The gradients are those of the magnetic state, whose order, uneven filling of the orbitals or slight distortion can give a site a gradient or an asymmetry that the structure's symmetry forbids. Where it makes a site's atoms differ, the largest is given. An NQR line leaves out the hyperfine field of that order, which would split it.", "The remaining notes are on the crystal's structure and ground state.", "r²SCAN+U can choose the wrong magnetic order, or give one to a crystal that really has none.", "A U can give moments to a compound with one d electron that really has none, as it does the metal SrVO₃, and VO₂, whose ions really pair.", "With a U, an order of the d orbitals can distort a crystal far more than it really does."], "caution": "Some of these results are doubtful; see the notes after them.", "structure": {"cell": {"a": 10.038, "b": 5.851, "c": 7.137, "beta": 90.82}, "sites": [["Ba", "2a", 0, 0, 0], ["Ba", "4i", 0.334, 0, 0.3362], ["Zr", "4i", 0.3341, 0, 0.826], ["V", "2c", 0, 0, 0.5], ["O", "2b", 0, 0.5, 0], ["O", "4e", 0.25, 0.25, 0], ["O", "4i", 0.1522, 0, 0.6569], ["O", "8j", 0.0844, 0.2442, 0.3409]], "relaxed_in": "r²SCAN+U (U = 1 eV on V)", "starting_structure": "a calculated one from the Alexandria database"}, "values": {"sites": {"Ba1": {"Vzz_1e21_V_per_m2": 1.3, "asymmetry": 0.87, "isotope": "137Ba", "quadrupole_coupling_size_MHz": 7.41, "highest_NQR_line_MHz": 4.14}, "Ba2": {"Vzz_1e21_V_per_m2": -2.39, "asymmetry": 0.49, "isotope": "137Ba", "quadrupole_coupling_size_MHz": 13.6, "highest_NQR_line_MHz": 7.08}, "Zr": {"Vzz_1e21_V_per_m2": 3.42, "asymmetry": 0.07, "isotope": "91Zr", "quadrupole_coupling_size_MHz": 14.6, "highest_NQR_line_MHz": 4.36}, "V": {"Vzz_1e21_V_per_m2": 3.91, "asymmetry": 0.0, "Vzz_axis": "towards a neighbouring O", "isotope": "51V", "quadrupole_coupling_size_MHz": 4.92, "highest_NQR_line_MHz": 1.05}, "O1": {"Vzz_1e21_V_per_m2": -0.4, "asymmetry": 0.07, "isotope": "17O", "quadrupole_coupling_size_MHz": 0.25, "highest_NQR_line_MHz": 0.075}, "O2": {"Vzz_1e21_V_per_m2": 0.73, "asymmetry": 0.55, "isotope": "17O", "quadrupole_coupling_size_MHz": 0.455, "highest_NQR_line_MHz": 0.13}, "O3": {"Vzz_1e21_V_per_m2": 1.3, "asymmetry": 0.01, "isotope": "17O", "quadrupole_coupling_size_MHz": 0.806, "highest_NQR_line_MHz": 0.242}, "O4": {"Vzz_1e21_V_per_m2": 2.42, "asymmetry": 0.68, "isotope": "17O", "quadrupole_coupling_size_MHz": 1.5, "highest_NQR_line_MHz": 0.419}}}, "ground_state": {"method": "r²SCAN+U", "program": "dft", "energy_above_hull_meV_per_atom": 28, "magnetic_order": "antiferromagnetic"}, "notes_on_the_results": {"notes": ["By Löwdin's projections, V's d orbitals hold 3.11 electrons, and dxy + dx²−y² − (dxz + dyz)/2 − dz² is +0.59, with z along the axis of Vzz. These counts move charge from anions to cations, so they compare only between sites with like neighbours, and to about 0.03 electron. A positive imbalance makes Vzz more positive, but uneven p orbitals, which aren't counted, often outweigh it.", "Where the asymmetry is near 1, Vzz's sign and axis say little.", "The remaining notes are on the crystal's structure and ground state.", "The crystal's relaxation began in space group P-3m1 with 15 atoms in the primitive cell, and didn't keep that symmetry.", "The lowest calculated mixture of competing phases rests on the fitted energy of V, with which that metal's compounds are usually off by 0.1 eV for each of its atoms, and seldom by over 0.3. Alloys and other metal-rich compounds of V are left out in r²SCAN+U, and one of them might lower the mixture.", "The electrons with a U may settle in several states, and this is the lowest that a search found in this cell."]}, "run_times": {"this_property": ["r²SCAN+U single point with electric field gradients (30 atoms, 120 k-points, spin-polarised): 89 s on 16 vCPUs (AMD EPYC).", "r²SCAN+U single point (30 atoms, 120 k-points, spin-polarised): 1.9 min on 16 vCPUs (AMD EPYC).", "Together these used 54 vCPU-minutes."]}}